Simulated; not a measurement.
{"formula": "MnRhSi", "space_group": "Pnma", "property": "surface energy and work function", "of": {"face": "(1 0 1)", "termination": "MnSi, with Mn at 0.26 Å beneath it as cut"}, "method": {"name": "r²SCAN on a slab", "program": "dft", "known_error": "In our r²SCAN tests on four faces of Fe and Ni, work functions were 0.25 to 1.0 eV too low, and Fe's mean surface energy matched measurement; other magnets' are untested."}, "notes": ["The slab was started in the crystal's magnetic order, and no other was tried at the face.", "The surface stress is rough: in our test on one face of a metal, it went from 0.8 to 1.9 N/m with the mesh and the thickness.", "The moments are sizes, for each element's outermost atoms, however deep those lie. Each is within a sphere whose radius is about 0.4 of its atom's shortest bond, so a change in that bond at the face changes the value by that alone.", "The cut breaks 16.7 Mn–Mn (3.20 to 3.24 Å), 16.7 Mn–Rh (2.82 to 2.84 Å), 16.7 Mn–Si (2.65 to 2.68 Å) and 5.6 Rh–Si (2.35 Å) bonds per nm², for the two new faces together.", "The slab is bare and stoichiometric. A learned potential (PET-OMat) chose its cut and starting positions, from which r²SCAN relaxed it. A reconstruction may have been missed, and no other thickness was tried.", "The remaining notes are on the crystal's structure and ground state.", "r²SCAN can give a metal moments that are too large, or that the real one lacks, and can choose the wrong order.", "r²SCAN's large moments on Mn made several metals' volumes over 5% too large in our tests."], "values": {"surface_energy_J_per_m2": 1.73, "work_function_eV": 4.33, "tensile_surface_stress_averaged_over_directions_N_per_m": 0.8, "outer_atoms_move_out_from_slab_middle_A": {"Mn": -0.12, "Si": -0.01}, "moment_within_spheres_of_topmost_atoms_μB": {"Mn": 3.88}, "their_moment_within_spheres_in_the_crystal_μB": {"Mn": 3.76}}, "structure": {"cell": {"a": 6.094, "b": 3.817, "c": 7.176}, "sites": [["Mn", "4c", 0.027, 0.25, 0.1808], ["Rh", "4c", 0.1611, 0.25, 0.5639], ["Si", "4c", 0.2736, 0.25, 0.8771]], "relaxed_in": "r²SCAN", "starting_structure": "a calculated one from the Materials Project", "slab": {"atoms": 36, "thickness_A": 13.9, "surface_cell": {"a": 3.82, "b": 9.41, "gamma": 90.0}}}, "ground_state": {"method": "r²SCAN", "program": "dft", "energy_above_hull_meV_per_atom": 0, "magnetic_order": "ferromagnetic"}, "run_times": {"this_property": ["The learned potential PET-OMat, first guess at the structure, which DFT may not use (12 atoms): 8 s on 4 vCPUs (AMD EPYC).", "The learned potential PET-OMat, screening and relaxations of candidate slabs, 3 runs (at most 96 atoms): from 36 s (1 face) to 2.5 min (13 faces) on 16 vCPUs, summing to 3.9 min.", "r²SCAN relaxation in a fixed cell, 3 runs (spin-polarised, cell with vacuum, 5 steps): from 77 s (24 atoms, 60 k-points) to 2.6 min (36 atoms, 40 k-points) on 16 vCPUs (Intel Xeon), summing to 5.4 min.", "r²SCAN single point, 6 runs (spin-polarised): from 35 s (12 atoms, 1,350 k-points) to 2.9 min (36 atoms, 90 k-points, cell with vacuum) on 16 vCPUs (Intel Xeon), summing to 7.8 min.", "Together these used 4.5 vCPU-hours.", "These runs were for 3 cuts of its faces together."]}}